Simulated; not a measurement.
{"formula": "HfNbV", "space_group": "Imma", "property": "magnetic ground state among collinear orders", "method": {"name": "r²SCAN", "program": "dft", "known_error": "On metals of V to Ni other than oxides and halides in our tests, it told rightly whether a magnet has a net moment or is an antiferromagnet in 82 of 96, made strong magnets' net moments 14% too large on average, and gave moments to 13 of 22 that have no magnetic order. Its competing phases and elements may have used any of our builds. Put on one zero, their energies agreed within 0.13 meV per atom in nine of ten, but about one magnetic run in fifty ended in another state."}, "notes": ["The moments are spins alone, and a site's is that within a sphere whose radius is about 0.4 of its atom's shortest bond.", "The values with spin–orbit coupling rest on a further run, with no atom moved and the spins started along c. All the others leave it out.", "Plain r²SCAN's moments in the antiferromagnetic metals that we tested were about right where the measured ones are large, but 1 to 2 μB too high where those are about 2 μB or less. Plain r²SCAN also gives moments, small or large, to many metals that have no magnetic order."], "caution": "Some of these results are doubtful; see the notes after them.", "values": {"magnetic_order": "antiferromagnetic", "kind_of_order_is_decided_in_this_method": true, "net_moment_μB_per_formula_unit": 0.0, "site_moments_μB": {"V": [1.25, -1.25]}, "with_spin_orbit": {"sizes_of_spin_moments_μB": {"V": 1.26}}, "without_it_on_the_same_k_points": {"sizes_of_spin_moments_μB": {"V": 1.26}}, "list_of_orders": [{"order": "the ground state's order (spins opposed in all of the V–V pairs at 2.67 Å, none at 4.63 Å and none at 5.46 Å)", "energy_meV_per_magnetic_atom": -15.8}, {"order": "spins opposed in all of the V–V pairs at 2.67 Å, 3/4 at 4.63 Å and half at 5.46 Å", "energy_meV_per_magnetic_atom": -13.5}, {"order": "spins opposed in all of the V–V pairs at 2.67 Å, all at 4.63 Å and none at 5.46 Å", "energy_meV_per_magnetic_atom": -13.4}, {"order": "spins opposed in all of the V–V pairs at 2.67 Å, 1/4 at 4.63 Å and half at 5.46 Å", "energy_meV_per_magnetic_atom": -13.0}, {"order": "parallel spins (0.9 μB on V)", "energy_meV_per_magnetic_atom": 0}]}, "structure": {"cell": {"a": 5.499, "b": 5.475, "c": 7.289}, "sites": [["Hf", "4e", 0, 0.25, 0.6182], ["Nb", "4a", 0, 0, 0], ["V", "4c", 0.25, 0.25, 0.25]], "relaxed_in": "r²SCAN", "starting_structure": "a calculated one from the Alexandria database"}, "ground_state": {"method": "r²SCAN", "program": "dft", "energy_above_hull_meV_per_atom": 66}, "notes_on_the_results": {"notes": ["By their coarse meshes of k-points, the list's energies can be several meV off.", "Spins are opposed in all of the V–V pairs at 2.75 Å. The spins form alternating (100) layers, 2.7 Å apart.", "This is the lowest state found from 13 collinear starts. The list's distances and energies, per V, are from rougher runs with fewer k-points, on the structure relaxed from parallel spins. With the two compared states relaxed and with the full k-points, this state lies 38 meV per V below parallel spins. The list leaves out further states, from −11.8 up.", "This order ends lower than in the list, after a relaxation that strains the crystal by up to 2.9%."]}}